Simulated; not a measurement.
{"formula": "Sc4Ir5Al", "space_group": "P4/mmm", "property": "Mössbauer parameters", "of": {"nucleus": "193Ir"}, "method": {"name": "r²SCAN", "program": "dft", "known_error": "These runs use's own PAW data, which differ from the ground state's."}, "notes": ["Spin–orbit coupling is left out, which can move the gradients at and beside Ir. In our tests it moved some heavy elements' by next to nothing, and Bi's in Bi₂Se₃ by over half."], "structure": {"cell": {"a": 3.172, "c": 15.829}, "sites": [["Sc", "2g", 0, 0, 0.1023], ["Sc", "2g", 0, 0, 0.3068], ["Ir", "1c", 0.5, 0.5, 0], ["Ir", "2h", 0.5, 0.5, 0.2046], ["Ir", "2h", 0.5, 0.5, 0.4096], ["Al", "1b", 0, 0, 0.5]], "relaxed_in": "r²SCAN", "starting_structure": "a calculated one from the Alexandria database"}, "values": {"sites": {"Ir1": {"isomer_shift_mm_per_s": 1.15, "quadrupole_splitting_mm_per_s": 0.61, "Vzz_1e21_V_per_m2": 3.97, "asymmetry": 0, "Vzz_axis": "along c"}, "Ir2": {"isomer_shift_mm_per_s": 1.14, "quadrupole_splitting_mm_per_s": 0.6, "Vzz_1e21_V_per_m2": 3.87, "asymmetry": 0, "Vzz_axis": "along c"}, "Ir3": {"isomer_shift_mm_per_s": 0.05, "quadrupole_splitting_mm_per_s": -2.0, "Vzz_1e21_V_per_m2": -12.9, "asymmetry": 0, "Vzz_axis": "along c (towards a neighbouring Ir)"}}, "mean_isomer_shift_mm_per_s": 0.71}, "ground_state": {"method": "r²SCAN", "program": "dft", "energy_above_hull_meV_per_atom": 23, "magnetic_order": "none"}, "notes_on_the_results": {"notes": ["The parameters are for atoms at rest. Velocities are for the γ ray of 73 keV. The splitting has the sign of eQVzz, for the ground level's tabulated quadrupole moment Q of +751 mb (Stone, IAEA, INDC(NDS)-0833, 2021). A site's number counts its element's sites in the structure's order.", "By Löwdin's projections in the DFT code, Ir1's d orbitals hold 8.11 electrons, and dxy + dx²−y² − (dxz + dyz)/2 − dz² is +0.01, with z along the axis of Vzz; Ir2's d orbitals hold 8.10 electrons, and dxy + dx²−y² − (dxz + dyz)/2 − dz² is +0.01, with z along the axis of Vzz; Ir3's d orbitals hold 8.15 electrons, and dxy + dx²−y² − (dxz + dyz)/2 − dz² is −0.03, with z along the axis of Vzz. These counts move charge from anions to cations, so they compare only between sites with like neighbours, and to about 0.03 electron. A positive imbalance makes Vzz more positive, but uneven p orbitals, which aren't counted, often outweigh it.", "The isomer shift is against Ir metal, from the density at the nucleus by a straight line that is fitted to the measured shifts of 7 sites. So few sites make the known error itself unsure, and five of them are complex ions, which we calculated in salts of our own choice."]}, "run_times": {"this_property": ["r²SCAN single point with electric field gradients (10 atoms, 2,592 k-points): 3.2 min on 4 vCPUs (Intel Xeon).", "r²SCAN single point with electric field gradients on a coarser k-mesh as a check (10 atoms, 1,176 k-points): 41 s on 4 vCPUs (Intel Xeon).", "r²SCAN single point (10 atoms, 576 k-points): 26 s on 4 vCPUs (Intel Xeon).", "Together these used 17 vCPU-minutes."]}}